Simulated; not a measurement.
{"formula": "Ti5RuPd4", "space_group": "P4/mmm", "property": "optical response and colour of a metal", "method": {"name": "r²SCAN", "program": "dft", "known_error": "In our tests on 21 metals, its reflectance near 633 nm missed the measured one by 4 percentage points in the median, but by 19 to 28 in copper, TiN and AuAl₂, and in an earlier test by 38 in VN."}, "notes": ["The spectrum is that of independent particles, without local fields or spin–orbit coupling. The free electrons' damping isn't calculated, but taken as 0.1 eV. The transitions between bands are smeared by 0.1 eV, and their lifetimes, which would smooth peaks and dips, are left out.", "A reflectance is a flat surface's at normal incidence, and the colour is that of its mirror reflection in daylight. They and ε are means over polarisations. The film is free-standing and has that mean ε, and the sunlight is AM1.5G. The sphere is far smaller than the wavelength, and a value for a range is a mean over photon energy. The dip is the lowest clear local minimum from 390 to 750 nm, and its place is only rough.", "These are the figures of the magnetic order that is given, and can change much with that order. The plasma energy and colour can be far off if the moments are false. Its magnetic order, with its orbitals, has less symmetry than the structure, and so adds to any difference between polarisations. Domains, or warmth, would average that part out.", "The lowest plasmon is taken as the first energy at which ε₁ rises through zero with an ε₂ under 2, or under 5 if that zero is sharp. The strongest peak of energy loss can lie far higher. Over 8 eV ε₁ often grazes zero, so the plasmon can be many eV wide, and another zero could have counted. Its energy hasn't been tested against measurement.", "The remaining notes are on the crystal's structure and ground state.", "r²SCAN can give a metal moments that are too large, or that the real one lacks, and can choose the wrong order."], "caution": "The crystal's structure or ground state is in some doubt; see the notes after the results.", "structure": {"cell": {"a": 2.968, "c": 17.553}, "sites": [["Ti", "1a", 0, 0, 0], ["Ti", "2g", 0, 0, 0.2061], ["Ti", "2g", 0, 0, 0.4113], ["Ru", "1d", 0.5, 0.5, 0.5], ["Pd", "2h", 0.5, 0.5, 0.1009], ["Pd", "2h", 0.5, 0.5, 0.3131]], "relaxed_in": "r²SCAN", "starting_structure": "a calculated one from the Alexandria database"}, "values": {"unscreened_plasma_energy_of_free_electrons_eV": 3.77, "least_unscreened_plasma_energy_over_polarisations_eV": 1.98, "polarisation_of_plasmon_and_onset": "across c", "lowest_plasmon_eV": 11.12, "interband_onset_eV": null, "reflectance_percent": {"450 nm": 45, "550 nm": 47, "633 nm": 47, "650 nm": 48}, "permittivity_at_633_nm": {"ε1": 0.95, "ε2": 14}, "dip_in_reflectance": {"wavelength_nm": 420, "reflectance_percent": 43}, "interband_ε2": {"0.5 eV": 147, "0.75 eV": 59, "1 eV": 34, "1.25 eV": 21, "1.5 eV": 17, "2 eV": 15, "3 eV": 13, "5 eV": 12}, "colour_CIELAB": {"L*": 74, "a*": -1, "b*": 2, "C*": 2}, "sunlight_absorbed_by_an_opaque_piece_percent": 41, "daylight_through_a_10_nm_film_percent": 28, "width_of_hyperbolic_range_eV": 0.0, "absorption_of_a_small_sphere_in_water_um2_per_um3": {"400 to 700 nm": 15, "700 to 1350 nm": 6.3}, "mean_interband_ε2_from_800_to_2500_nm": 47}, "ground_state": {"method": "r²SCAN", "program": "dft", "energy_above_hull_meV_per_atom": 45, "magnetic_order": "ferrimagnetic", "kind_of_order_is_decided_in_this_method": false}, "notes_on_the_results": {"notes": ["The free electrons' plasma energy is 3.77 eV (4.4 across c and 2.0 along c). The plasmon is given for light polarised across c, where the crystal conducts best. That polarisation's ε₁ first rises through zero at 1.88 eV, but with an ε₂ of 17 that is too damped to count as a plasmon. The lowest zero that is sharp, or has little loss, is the plasmon at 11.12 eV.", "Up to 8 eV, the mean ε₂ of the transitions between bands has a local peak of 17 at 4.0 eV. For light polarised across c, the ε₂ of the transitions between bands is already over 1 at 0.3 eV, the lowest energy that is looked at, so no onset is given. A clear window, in which it stays under 1 just above the plasmon, is looked for only where the plasmon lies under 5 eV.", "At 633 nm, depending on the polarisation, it reflects 49% across c and 43% along c, a contrast of 6 points.", "The absorption of a small sphere of it in water has no strong, clear peak between 0.5 and 5 eV, but rises to 47 μm² per μm³ by 5 eV. The sphere's plasmon needs ε₁ near −3.5 and a small ε₂.", "From 3.92 eV to 4.48 eV, ε₁ is negative for one polarisation and positive for another, and that is the widest of several such stretches. But to count as hyperbolic it has to be larger in size than ε₂ in both, and no such range is 0.05 eV wide. Within that stretch it comes nearest at 4.14 eV, where ε is −2.1 + 17i across c and 2.1 + 17i along c.", "The remaining notes are on the crystal's structure and ground state.", "The magnetic order is undecided, since the lowest states are too close to rank with confidence."]}, "run_times": {"this_property": ["r²SCAN single point with independent-particle optics (10 atoms, 576 k-points, 288-point k-mesh for the optics, 176 bands, k·p interpolation between the k-points, spin-polarised): 6.1 min on 4 vCPUs (AMD EPYC)."]}}